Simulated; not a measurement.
{"formula": "AlSi2Te6", "space_group": "C2/c", "property": "orbital make-up of the electronic states", "method": {"name": "r²SCAN+rVV10, with Löwdin's projections of the states", "program": "our DFT code", "known_error": "In our tests on 61 crystals, our DFT code and VASP agreed within 0.05 eV on a centre and 1 point on a share nine times in ten, but another choice of orbitals often changes a share by 10 to 60% of itself, and typically moves a centre by 0.1 eV, or by 0.3 for an early metal's d and 0.7 for a metal's p."}, "notes": ["Our DFT code projects the states on free atoms' orbitals, made orthogonal by Löwdin's method, and our own script averages over energy, so counts and shares are approximate.", "A shell's centre is the mean energy of the middle 80% of its filled states, over all its element's atoms, and its marks are the means around their 10% and 90% points. Its count includes its share of the bonds, so a formally empty shell has one too.", "Energies are from the Fermi level, and states are counted down to −17 eV. A shell may have gaps between its marks, so its centre is a mean and needn't be a level. Weight in a distant band can pull a mark far out, and the centre too.", "Densities of states are of both spins, and are converged to about 5%, except beside narrow peaks and in dips. Those at the Fermi level are averaged over about 0.1 eV, so beside a steep edge they take in its tail.", "The rest of the states lies in shells that aren't named, such as most elements' outer s, or in no orbital, as between the atoms.", "These states are calculated without spin–orbit coupling, which would split Te 5p."], "values": {"filled_shells": {"Al 3p": {"electrons_per_atom": 1.9, "centre_eV": null, "lower_mark_eV": null, "upper_mark_eV": -1.2}, "Si 3p": {"electrons_per_atom": 2.5, "centre_eV": null, "lower_mark_eV": null, "upper_mark_eV": -2.1}, "Te 5s": {"electrons_per_atom": 1.8, "centre_eV": -10.76, "lower_mark_eV": -12.6, "upper_mark_eV": -5.2}, "Te 5p": {"electrons_per_atom": 4.2, "centre_eV": -2.39, "lower_mark_eV": -5.5, "upper_mark_eV": -0.5}}, "states_at_the_fermi_level_per_eV_per_atom": 0.29, "mean_states_per_eV_per_atom_in_ranges_from_the_fermi_level": {"−1.5 to 0 eV": 0.74, "−0.3 to 0 eV": 0.48, "0 to 0.3 eV": 0.29, "0 to 1.5 eV": 0.1}, "shares_at_the_fermi_level_percent": {"Te 5p": 93, "Al 3p": 1, "Si 3p": 1, "Te 5s": 1, "the rest": 3}, "states_at_the_fermi_level_per_eV_per_atom_of_its_element": {"Al 3p": 0.038, "Si 3p": 0.016, "Te 5s": 0.003, "Te 5p": 0.4}}, "structure": {"cell": {"a": 14.037, "b": 11.979, "c": 7.426, "beta": 108.69}, "sites": [["Al", "4e", 0, 0.0622, 0.25], ["Si", "8f", 0.2425, 0.024, 0.2352], ["Te", "8f", 0.1034, 0.1178, 0.6478], ["Te", "8f", 0.1455, 0.2022, 0.2053], ["Te", "8f", 0.1319, 0.4886, 0.9403]], "relaxed_in": "r²SCAN+rVV10", "starting_structure": "a calculated one from the Alexandria database"}, "ground_state": {"method": "r²SCAN+rVV10", "program": "our DFT code", "energy_above_hull_meV_per_atom": 110, "magnetic_order": "none"}, "notes_on_the_results": {"notes": ["Part of Al 3p lies far down, among the s bands, which pull its lower mark down to −11.8 eV, and can pull its centre too, which comes out at −5.20 eV, so neither is given as a value.", "Part of Si 3p lies far down, among the s bands, which pull its lower mark down to −11.4 eV, and can pull its centre too, which comes out at −4.97 eV, so neither is given as a value.", "Within 1.5 eV of the Fermi level the density of states, per eV and atom and averaged over about 0.1 eV, is highest (0.95) at −0.85 eV. Unaveraged, it is under 0.002, as in a gap or a very light band, from about +0.43 to +1.28 eV."]}, "run_times": {"this_property": ["Our DFT code, r²SCAN+rVV10 single point with density of states (18 atoms, 80 k-points, 640-point k-mesh for the density of states): 90 s on 16 vCPUs (AMD EPYC)."]}}